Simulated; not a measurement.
{"formula": "K2F3", "space_group": "Imma", "property": "orbital make-up of the electronic states", "method": {"name": "r²SCAN, with Löwdin's projections of the states", "program": "our DFT code", "known_error": "In our tests on 61 crystals, our DFT code and VASP agreed within 0.05 eV on a centre and 1 point on a share nine times in ten, but another choice of orbitals often changes a share by 10 to 60% of itself, and typically moves a centre by 0.1 eV, or by 0.3 for an early metal's d and 0.7 for a metal's p."}, "notes": ["Our DFT code projects the states on free atoms' orbitals, made orthogonal by Löwdin's method, and our own script averages over energy, so counts and shares are approximate.", "A shell's centre is the mean energy of the middle 80% of its filled states, over all its element's atoms, and its marks are the means around their 10% and 90% points. Its count includes its share of the bonds, so a formally empty shell has one too.", "What a shell has below the lowest energy that is counted, as in the 2s bands of N, O and F, is left out, so its count can be short.", "Energies are from the valence-band top, and states are counted down to −12 eV, or −17 for K 3p. A shell may have gaps between its marks, so its centre is a mean and needn't be a level. Weight in a distant band can pull a mark far out, and the centre too.", "The shares of the highest filled and the lowest empty state are means over any states that are degenerate with them. Those within 0.3 eV can differ, since a flatter band nearby can outweigh that state.", "The rest of the states lies in shells that aren't named, such as most elements' outer s, or in no orbital, as between the atoms. Most metals' empty p shells aren't projected on, so their neighbours' counts and shares take in part of that weight.", "The remaining notes are on the crystal's structure and ground state.", "Where the moments lie on non-metals, the gap in r²SCAN can be far narrower than a hybrid functional's.", "r²SCAN can choose the wrong magnetic order, or give one to a crystal that really has none."], "caution": "The crystal's structure or ground state is in some doubt; see the notes after the results.", "values": {"filled_shells": {"K 3p": {"electrons_per_atom": 6.0, "centre_eV": -10.03, "lower_mark_eV": -10.2, "upper_mark_eV": -9.8}, "F 2p": {"electrons_per_atom": 5.6, "centre_eV": -1.55, "lower_mark_eV": -3.4, "upper_mark_eV": -0.2}}, "shares_within_0.3_eV_of_the_valence_band_top_percent": {"F 2p": 97, "the rest": 3}, "shares_within_0.3_eV_of_the_conduction_band_bottom_percent": {"F 2p": 97, "the rest": 3}, "shares_of_the_highest_filled_state_percent": {"F 2p": 98, "the rest": 2}, "shares_of_the_lowest_empty_state_percent": {"F 2p": 95, "the rest": 5}, "other_spins_edge_below_the_valence_band_top_eV": 0.0, "other_spins_edge_above_the_conduction_band_bottom_eV": 5.5, "top_and_bottom_have_opposite_spins": false}, "structure": {"cell": {"a": 5.209, "b": 10.115, "c": 7.341}, "sites": [["K", "4a", 0, 0, 0], ["K", "4e", 0, 0.25, 0.4317], ["F", "4e", 0, 0.25, 0.0781], ["F", "8h", 0, 0.0218, 0.6293]], "relaxed_in": "r²SCAN", "starting_structure": "a calculated one from the Alexandria database"}, "ground_state": {"method": "r²SCAN", "program": "our DFT code", "energy_above_hull_meV_per_atom": 21, "magnetic_order": "ferromagnetic", "kind_of_order_is_decided_in_this_method": false}, "notes_on_the_results": {"notes": ["The highest energy at which K 3p holds most of the states is −9.72 eV, and the next band begins 4.60 eV above that.", "The remaining notes are on the crystal's structure and ground state.", "The magnetic order is undecided, since the lowest states are too close to rank with confidence."]}, "run_times": {"this_property": ["Our DFT code, r²SCAN single point with density of states (10 atoms, 6×6×6 k-mesh, 13×13×13 k-mesh for the density of states, spin-polarised): 28 s on 16 vCPUs (AMD EPYC)."]}}